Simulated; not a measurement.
{"film": "amorphous In–Ga oxide (In:Ga = 2:1)", "defect": "a proton", "series": "Protons in whole cells of amorphous In–Ga–Zn oxides, from film to film", "method": "Plane-wave PAW DFT in our DFT code, at the one k-point (¼, ¼, ¼) and at the film's own fixed lattice. r²SCAN found the structures, with the middle of a smooth cutoff at 330 eV in the searches and then at 540 eV. HSE06, DD-PBE0 and HISS are single points at those structures, at 510 eV. DD-PBE0 has 1/ε∞ = 0.259 of exact exchange, by the film's calculated ε∞, and HISS is a double range-separated hybrid. An even number of electrons was relaxed without spin, and then tested for a lower magnetic state in r²SCAN, but not in the hybrids. \"HSE06, relaxed\" has each structure converged again in HSE06. The search alone was at the k-point (½, ½, ½). A site is named by the metals about its O in the perfect film. The proton was relaxed from three starts on every O, and from more on the lower ones, with no anneal of the film. The hydride was relaxed in holes throughout the cell, and again about the lowest. A minimum or a hop wasn't kept if its atoms that move over 0.5 Å are 20 or more, and form a chain across the cell, and so join their own images. A glass can relax for good when it's disturbed. So at low or limiting minima the defect was undone and the film relaxed, and any gain of over 0.05 eV was added back there, and at each minimum that is nearer to that film than to the first. That test can miss a gain, so a low site may still owe some of its depth to one. It can also find a gain that a form hadn't taken, which puts that form too high. At −1, H was also searched throughout the cell as a hydroxyl beside two electrons that metals trap, mostly by drawing two metals together as the O between them made way. That search was at (¼, ¼, ¼), and passed over any form whose undoing left the glass itself lower. Each such form has its own correction for images. It had no hops, so how fast it arises is unknown. Hops between those minima were then tried in rounds, the likeliest to carry the flow first, by nudged elastic bands or from guessed saddles, and each saddle was converged and relaxed down both sides. It gets the lesser of their gains, and lies no lower than either. A converged elastic band also joins its own ends, at its top, and a low one that failed to was run longer, with twice the images. A band can step over a narrow saddle or a gain, or pass through a minimum or a hop that spans the cell, and so may join its ends too low. The search paired only minima whose O lie within 3.5 Å in the perfect film, and tried at most two hops between two O. But the film can shift two O together, so a last stage also allowed pairs whose O lie further apart, and any hop that was guessed to be low. It tried those that were likely to lower the way across, in up to six rounds. The long-range barrier is the top of the lowest way that was found from a site to its own periodic image, over the cell's lowest site, without the zero-point energy. The diffusivity D is that of one defect in equilibrium on the whole periodic network, as the mean of three axes. The search aims at the lowest way in any direction, so D is often that of one channel, which repeats from cell to cell. Rates are from harmonic transition-state theory with quantum modes and no thermal expansion, times Skodje and Truhlar's tunnelling factor for a parabolic barrier. A prefactor is one saddle's rate divided by exp(−barrier/kT), so it includes the zero-point energy, which the barrier leaves out. Every method's rate has r²SCAN's prefactor, in which any other mode within 15 cm⁻¹ of zero counts as 15. The modes are the whole cell's, at the search's settings. A site's share of the time includes its vibrations' free energy, and a rate from the lowest site counts only for that site's share. Only the sites and saddles that matter most were converged at 540 eV, and have their own hybrids and modes. The rest keep the search's energies, moved as those moved on average, though a hybrid can reorder them by a few tenths of an eV. A linear fit of ours, of the hybrids' energies to interatomic distances, then picked any further minima of charge +1 that a hybrid might put under the lowest, and up to three of those were converged too. One was passed over if it lay in another relaxed film, or if its own or a neighbour's undoing showed a gain in r²SCAN, or by that fit one of over half its depth in a hybrid. No value is the fit's. It also picked saddles to converge, where their assumed heights made a hybrid's way across seem too low or too high. A step's free energy is never taken as lower than that of either end. Where unconverged minima more than halved D in that way, the weightiest were converged too. A missed hop would make D too low, and a missed deeper site too high. A real film also has rarer and deeper sites than one cell, and other defects that trap, so fewer defects should move more slowly there. A formation energy has the Fermi level at the same method's conduction edge, with the atoms at rest, counts O from ½O₂ and H from ½H₂, and has Kumagai and Oba's correction for a charge's images, as the mean over the cell's converged structures at that charge. The level is the Fermi level at which the lowest forms that were found at the two charges tie, wherever they lie in the cell. It's counted from that edge, so one in the gap is negative. D at the edge is for the Fermi level at the conduction edge, if the proton freely becomes the cell's lowest hydride or, where that was searched, its lowest hydroxyl beside two trapped electrons, which are assumed not to move. It counts H's own three modes in each. A hydride can in fact hop, which may raise it by several decades where the (+1/−1) level is in the gap, while a lower form at −1 would lower it. In, Ga and Zn count as bonded to O within 2.65, 2.35 and 2.5 Å, and to H within 2.45, 2.2 and 2.25. A bond to O is broken or made if it passes that by 0.15 Å on both sides.", "film's_making": "The film is modelled by 8 cubic, periodic and stoichiometric cells of 180 atoms, with no surface and no hydrogen of their own. A learned potential cooled each from a melt, at 10 K/ps from 1,900 to 700 K, at no pressure. r²SCAN relaxed the cells to zero pressure, though a cube keeps a shear stress of about 1 GPa, and aged them: it put a vacancy (neutral, and +2) or a proton at each O, or a hydride beside each metal atom, relaxed, undid that and relaxed again, and kept any form that was over 0.04 eV lower with no O–O or metal–metal bond. A wider search can still find lower ones. A sputtered or ALD film isn't made so, and its structure may differ.", "known_errors": "In six cells of different compositions, r²SCAN's search went on with more starts at every O and about 70% more hops, but within its limits on which minima it pairs. That moved the barrier by at most 0.04 eV (3%), and D at 300 °C by at most 0.4 of a decade. An anneal by a learned potential, of 32 ps at up to 900 K, then led to a deeper site in two, by 0.12 and 0.18 eV (9 and 15% of the barrier, and about a decade in D), or in all six, by up to 0.5, if changes that span the cell count. In 14 cells the lowest site and the two weightiest saddles were converged again in a cell eight times as large, in r²SCAN at the lower cutoff and with no new search. The heights of 27 saddles moved by 0.12 eV (root mean square; 9% of the mean barrier), and by up to 0.3, while 1 didn't converge. None of those cells was of lowered density. Some of a site's depth in a hybrid may be a gain of the film's that r²SCAN lacks. The remaining tests were of single hops in such films. At the full cutoff and with opposite finite differences, 12 hops' r²SCAN prefactors moved by 0.08 of a decade (root mean square; 20%), but the harmonic approximation itself wasn't tested. At the same structures, 31 r²SCAN barriers differed in VASP by 0.05 eV (root mean square; 6%). Against the RPA at the same structures, 36 barriers of defects with H were on average 12% lower in r²SCAN, and 7 to 8% in HSE06 and DD-PBE0, while HISS's scattered by 12%. For 24 of bare vacancies, the root mean square difference was 5% in HSE06 and DD-PBE0, 10% in r²SCAN and 14% in HISS.", "lab_check": "For H⁺ in crystalline In₂O₃, HSE06's diffusivity at 450 °C was 6 times the measured one, within our bar of 30 times, but its activation energy was 44% (0.21 eV) too high, which misses our bar of 25%. In amorphous InGaZnO₄, HSE06's diffusivity (a geometric mean of eight cells) was off from four measured ones by a factor of 12 (from the logarithms' root mean square), within the bar of 30, being about 12 times too low at 100 °C and 19 times too high at 400. Its activation energy was 54% (0.44 eV) over the slope through those four, which misses the bar of 25%, and the other methods' were 46 to 68% over. The search was widened after the first comparison, in which HSE06 had a factor of 14 and 61%. The four are from one study, by way of a later paper's figure, of films rich in H whose ratio we took to be 1:1:1, and don't lie on one line: deuterium's slope up to 200 °C is 0.89 eV, and H's from 300 °C is 1.29. In crystalline ZnO, where we set no bar as measured slopes disagree, HSE06's diffusivity at 300 °C was about 85 times two measured ones, which traps may lower. Models of films' anneals and transistors' drift that were built on like calculations have missed their tests against measurements.", "cell": {"name": "cell 2", "atoms": "In48 Ga24 O108", "side_Å": 13.15, "film's_density_g/cm³": 6.44, "defects_per_cm³": "4e+20"}, "search": "480 relaxations and 369 tried hops (9 of them in the last stage) gave 344 minima and 244 saddles that were kept. Of those, 7 sites and 14 tops were converged at 540 eV and kept, which in r²SCAN at 300 °C have 90% of the defect's time and 74% of the resistance. The main ones are given.", "lowest_sites": [{"site": "O 95 (In3)", "hydrogen": [{"nearest_O_Å": 0.976, "next_O_Å": 2.05, "between_those_O_Å": 2.99, "nearest_O's_metals": "In at 2.14 Å (5 O), In at 2.15 Å (5 O)", "Bader_charge_e": 0.6}], "film's_change": {"furthest_move": "O by 0.76 Å", "move_over_0.5_Å": "1 O", "bonds_broken": "1 In–O"}, "over_the_lowest_eV": {"r²SCAN": 0.0, "HSE06": 0.03, "DD-PBE0": 0.03, "HISS": 0.07, "HSE06, relaxed": 0.02}, "share_of_the_defect's_time_in_r²SCAN": {"100 °C": "71%", "400 °C": "46%"}}, {"site": "O 95 (In3)", "hydrogen": [{"nearest_O_Å": 0.981, "next_O_Å": 1.93, "between_those_O_Å": 2.83, "nearest_O's_metals": "In at 2.16 Å (5 O), In at 2.20 Å (5 O), In at 2.55 Å (7 O)", "Bader_charge_e": 0.6}], "film's_change": {"furthest_move": "O by 0.35 Å"}, "over_the_lowest_eV": {"r²SCAN": 0.01, "HSE06": 0.0, "DD-PBE0": 0.0, "HISS": 0.0, "HSE06, relaxed": 0.0}, "share_of_the_defect's_time_in_r²SCAN": {"100 °C": "17%", "400 °C": "14%"}}], "lowest_way_across_in_r²SCAN": {"steps": 16, "sites": "O 159 (InGa2), O 173 (In2Ga), O 172 (In3), O 115 (In4), O 84 (In3Ga), O 95 (In3), O 142 (In3Ga), O 104 (InGa2), O 159 (InGa2)"}, "limiting_steps": [{"step": "the proton moves to another O", "top": "a saddle", "sites": ["InGa2", "InGa2"], "H_moves_Å": 2.62, "film's_change": {"furthest_move": "O by 0.47 Å", "bonds_made": "2 In–O"}, "hydrogen": [{"nearest_O_Å": 1.176, "next_O_Å": 1.26, "between_those_O_Å": 2.4, "nearest_O's_metals": "Ga at 1.89 Å (4 O), In at 2.20 Å (6 O)", "Bader_charge_e": 0.6}], "atoms_within_3.5_Å_of_the_moving_H_xyz": "H 0.00 0.00 0.00; O -0.96 0.22 0.65; O 0.93 0.21 -0.82; Ga -0.61 1.98 0.07; O -0.37 -2.29 -0.36; Ga 2.36 -0.90 -0.46; In -0.27 0.35 -2.59; In -2.27 -1.36 -0.16; O -1.22 2.05 -1.64; In 0.12 -2.40 1.63; O 0.91 2.67 0.82; O 2.14 -1.99 1.07; O -2.11 -0.66 -2.24", "imaginary_wavenumber_cm⁻¹": 737, "over_the_lowest_site_eV": {"r²SCAN": 1.26, "HSE06": 1.22, "DD-PBE0": 1.22, "HISS": 1.22, "HSE06, relaxed": 1.21}, "prefactor_from_r²SCAN's_lowest_site_THz": {"100 °C": 360.0, "200 °C": 190.0, "300 °C": 130.0, "400 °C": 99.0}, "share_of_the_network's_resistance_in_r²SCAN": {"100 °C": "19%", "400 °C": "8%"}, "sets_the_barrier_in": ["r²SCAN", "HSE06", "DD-PBE0", "HSE06, relaxed"]}, {"step": "the proton turns on its O", "top": "a saddle", "sites": ["In3Ga"], "H_moves_Å": 2.36, "film's_change": {"furthest_move": "O by 0.46 Å", "bonds_broken": "1 In–O"}, "hydrogen": [{"nearest_O_Å": 0.97, "next_O_Å": 2.03, "between_those_O_Å": 2.74, "nearest_O's_metals": "In at 2.13 Å (6 O), In at 2.16 Å (6 O)", "Bader_charge_e": 0.57}], "atoms_within_3.5_Å_of_the_moving_H_xyz": "H 0.00 0.00 0.00; O 0.94 0.07 0.24; O -0.82 -0.72 -1.71; O -1.64 0.51 1.18; In 0.24 0.44 2.22; In 1.28 0.02 -1.89; In -2.54 0.48 -0.93; O 1.03 2.09 -1.69; O -0.29 -1.78 2.42; In -2.21 -1.73 1.54; In -0.26 -2.98 -1.48; O 2.01 -2.63 0.78", "imaginary_wavenumber_cm⁻¹": 168, "over_the_lowest_site_eV": {"r²SCAN": 1.12, "HSE06": 1.11, "DD-PBE0": 1.11, "HISS": 1.14, "HSE06, relaxed": 1.13}, "prefactor_from_r²SCAN's_lowest_site_THz": {"100 °C": 3.3, "200 °C": 3.5, "300 °C": 3.7, "400 °C": 3.8}, "share_of_the_network's_resistance_in_r²SCAN": {"100 °C": "16%", "400 °C": "14%"}}, {"step": "the proton turns on its O", "top": "a saddle", "sites": ["In3"], "H_moves_Å": 2.35, "film's_change": {"furthest_move": "O by 0.72 Å", "move_over_0.5_Å": "1 O"}, "hydrogen": [{"nearest_O_Å": 0.969, "next_O_Å": 2.33, "between_those_O_Å": 2.98, "nearest_O's_metals": "In at 2.10 Å (6 O), In at 2.17 Å (6 O)", "Bader_charge_e": 0.53}], "atoms_within_3.5_Å_of_the_moving_H_xyz": "H 0.00 0.00 0.00; O 0.31 -0.89 -0.23; In 1.96 -0.34 1.07; In -1.06 -0.84 -1.82; O 0.68 1.16 1.90; O -2.28 0.46 -0.44; O 0.06 2.18 -0.92; In -0.99 2.02 0.85; O 2.77 0.74 -0.59; O -1.72 0.50 2.38; O 0.13 0.48 -3.13; O 1.17 -1.32 2.80; In 1.71 1.89 -2.18; In -3.12 -0.60 1.17", "imaginary_wavenumber_cm⁻¹": 444, "over_the_lowest_site_eV": {"r²SCAN": 1.1, "HSE06": 1.03, "DD-PBE0": 1.03, "HISS": 1.05, "HSE06, relaxed": 1.03}, "prefactor_from_r²SCAN's_lowest_site_THz": {"100 °C": 2.0, "200 °C": 2.2, "300 °C": 2.3, "400 °C": 2.4}, "share_of_the_network's_resistance_in_r²SCAN": {"100 °C": "12%", "400 °C": "12%"}}, {"step": "the proton moves to another O", "top": "a saddle", "sites": ["In2Ga", "InGa2"], "H_moves_Å": 3.36, "film's_change": {"furthest_move": "O by 0.61 Å", "move_over_0.5_Å": "1 O, 1 Ga and 1 In", "bonds_broken": "1 Ga–O", "bonds_made": "1 In–O"}, "hydrogen": [{"nearest_O_Å": 1.188, "next_O_Å": 1.29, "between_those_O_Å": 2.47, "nearest_O's_metals": "Ga at 2.06 Å (5 O), In at 2.21 Å (5 O), In at 2.51 Å (5 O)", "Bader_charge_e": 0.59}], "atoms_within_3.5_Å_of_the_moving_H_xyz": "H 0.00 0.00 0.00; O 0.96 0.45 -0.53; O -1.02 -0.32 0.72; Ga -0.26 2.11 -0.57; Ga 0.02 -1.70 1.41; O 0.62 -2.48 -0.16; In 1.96 -1.37 -1.29; O -1.68 1.34 -1.66; O 1.43 -0.71 2.22; In -2.60 -0.39 -0.72; In 2.05 1.16 1.62; O 0.91 2.74 0.87; O -1.69 -1.67 -2.00", "imaginary_wavenumber_cm⁻¹": 891, "over_the_lowest_site_eV": {"r²SCAN": 1.16, "HSE06": 1.17, "DD-PBE0": 1.18, "HISS": 1.26, "HSE06, relaxed": 1.15}, "prefactor_from_r²SCAN's_lowest_site_THz": {"100 °C": 650.0, "200 °C": 290.0, "300 °C": 180.0, "400 °C": 130.0}, "share_of_the_network's_resistance_in_r²SCAN": {"100 °C": "0%", "400 °C": "1%"}, "sets_the_barrier_in": ["HISS"]}], "long-range_barrier_eV": {"r²SCAN": 1.26, "HSE06": 1.22, "DD-PBE0": 1.22, "HISS": 1.26, "HSE06, relaxed": 1.21}, "its_range_across_methods": {"eV": 0.05, "percent_of_their_mean": 4}, "that_barrier_plus_the_lowest_site's_formation_energy_eV": {"r²SCAN": 0.0, "HSE06": 0.11, "DD-PBE0": 0.45, "HISS": 0.5, "HSE06, relaxed": 0.16}, "level_(+1/−1)_between_the_lowest_forms,_with_H⁻_alone_at_−1,_from_the_conduction_edge_eV": {"r²SCAN": 1.28, "HSE06": 1.11, "DD-PBE0": 0.77, "HISS": 0.7, "HSE06, relaxed": 1.07}, "that_level_with_the_lower_of_H⁻_and_a_hydroxyl_beside_two_trapped_electrons_eV": {"r²SCAN": 1.09, "HSE06": 0.87, "DD-PBE0": 0.54, "HISS": 0.55, "HSE06, relaxed": 0.82}, "methods_agree_on_that_one's_sign": true, "note_on_it": "In r²SCAN it rests on a shallow trap, whose electrons the band may take in a larger cell.", "diffusivity": {"100 °C": {"log10_of_D_in_cm²/s": {"r²SCAN": -16.9, "HSE06": -16.7, "DD-PBE0": -16.7, "HISS": -17.2, "HSE06, relaxed": -16.6}, "range_in_decades": 0.6, "log10_of_D_at_the_edge": "the same", "proton's_over_deuteron's_in_r²SCAN": 2.5}, "200 °C": {"log10_of_D_in_cm²/s": {"r²SCAN": -13.7, "HSE06": -13.5, "DD-PBE0": -13.5, "HISS": -13.9, "HSE06, relaxed": -13.4}, "range_in_decades": 0.5, "log10_of_D_at_the_edge": "the same", "proton's_over_deuteron's_in_r²SCAN": 2.0}, "300 °C": {"log10_of_D_in_cm²/s": {"r²SCAN": -11.6, "HSE06": -11.4, "DD-PBE0": -11.4, "HISS": -11.7, "HSE06, relaxed": -11.3}, "range_in_decades": 0.4, "log10_of_D_at_the_edge": "the same", "proton's_over_deuteron's_in_r²SCAN": 1.8}, "400 °C": {"log10_of_D_in_cm²/s": {"r²SCAN": -10.2, "HSE06": -10.0, "DD-PBE0": -10.0, "HISS": -10.2, "HSE06, relaxed": -9.9}, "range_in_decades": 0.3, "log10_of_D_at_the_edge": "the same", "proton's_over_deuteron's_in_r²SCAN": 1.6}}, "Arrhenius_fit_of_D": {"activation_energy_eV": {"r²SCAN": 1.12, "HSE06": 1.11, "DD-PBE0": 1.11, "HISS": 1.16, "HSE06, relaxed": 1.11}, "log10_of_D0_in_cm²/s": {"r²SCAN": -1.8, "HSE06": -1.6, "DD-PBE0": -1.6, "HISS": -1.5, "HSE06, relaxed": -1.5}}, "notes": ["The defect was undone at 66 minima of charge +1, and the film gained under 0.05 eV at each.", "At 2 of these sites and saddles the modes failed, or didn't suit a minimum or a saddle, so the others' stand in."], "run_times": ["rough r²SCAN relaxations of a search, in our DFT code, 71 runs (180 atoms): 40 to 485 s each on 4 vCPUs (AMD EPYC, Intel Xeon).", "rough r²SCAN searches for saddles, from guesses or nudged elastic bands, with their descents, in our DFT code, 162 runs (181 atoms): 92 to 5,266 s each on 4 vCPUs (AMD EPYC, Intel Xeon).", "rough r²SCAN searches for saddles, from guesses or nudged elastic bands, with their descents, in our DFT code, 9 runs (181 atoms): 63 to 444 s each on 8 vCPUs (AMD EPYC, Intel Xeon).", "rough r²SCAN relaxations of a search, in our DFT code (180 atoms): 33 s on 8 vCPUs (AMD EPYC).", "r²SCAN relaxation and single point, in our DFT code, 7 runs (181 atoms): 177 to 676 s each on 8 vCPUs (AMD EPYC, Intel Xeon).", "single points in HSE06, DD-PBE0, HISS, with the search for lower states, in our DFT code, 21 runs (181 atoms): 40 to 67 s each on one H100.", "HSE06 relaxation and single point, in our DFT code, 7 runs (181 atoms): 24 to 34 s each on one H100.", "the whole cell's rough r²SCAN force constants, by finite differences, in our DFT code, 21 runs (181 atoms): 144 to 202 s each on one H100.", "r²SCAN saddle search and single point, in our DFT code, 14 runs (181 atoms): 219 to 826 s each on 8 vCPUs (AMD EPYC, Intel Xeon).", "HSE06 saddle search and single point, in our DFT code, 14 runs (181 atoms): 32 to 70 s each on one H100.", "the molecule H₂ in each method, in our DFT code (2 atoms): 61 s on one H200."]}